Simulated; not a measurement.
{"formula": "InVO4", "space_group": "I4_1/amd", "property": "Seebeck coefficient against doping and temperature", "of": {"carriers": "electrons"}, "method": {"name": "Boltzmann equation at a constant relaxation time, on r²SCAN's bands with spin–orbit coupling", "program": "The DFT code and BoltzTraP2 26.3.1", "known_error": "In our only tests with gaps over 1 eV in r²SCAN, on three oxides and TiCoSb, whose gaps reach 2.2 eV, it fell short of all 14 measured coefficients, typically by a third."}, "notes": ["BoltzTraP2 interpolated the bands from 60 k-points that symmetry leaves distinct, and misses further points near the edges by about 1 meV.", "Each mass is that of one parabolic band with as many electrons and the same conductivity or Seebeck coefficient.", "The values without an axis are for grains of all orientations side by side.", "While one sign of carrier conducts, the coefficient depends on how the relaxation time changes with energy, and not on its length. The second set of values has scattering in proportion to the density of states, which in doped crystals missed measurements by more, nearly always falling short, and sometimes had the wrong sign.", "Doping only moves the Fermi level in the static crystal's bands, which is crude at 10²¹ per cm³. Phonon drag and polarons are left out, and whether the crystal can be so doped or so heated isn't calculated.", "The remaining notes are on the crystal's structure and ground state.", "In our tests on thirteen oxides of pentavalent V, the gap in r²SCAN was from 13% narrower than the measured one to 30% wider, and more often wider."], "caution": "Some of these results are doubtful; see the notes after them.", "structure": {"origin_choice": 2, "cell": {"a": 6.807, "c": 6.33}, "sites": [["In", "4a", 0, 0.75, 0.125], ["V", "4b", 0, 0.25, 0.375], ["O", "16h", 0, 0.0551, 0.2051]], "relaxed_in": "r²SCAN", "starting_structure": "a calculated one from the Open Quantum Materials Database"}, "values": {"net_doping_per_cm3": [1e+18, 1e+19, 1e+20, 1e+21], "seebeck_coefficient_microvolt_per_K": {"300 K": [-675, -477, -280, -102], "600 K": [-752, -554, -356, -165], "900 K": [-793, -594, -396, -201]}, "seebeck_coefficient_with_scattering_by_density_of_states_microvolt_per_K": {"300 K": [-641, -443, -250, -79], "600 K": [-715, -516, -319, -128], "900 K": [-753, -554, -356, -161]}, "seebeck_coefficient_by_axis_microvolt_per_K": {"a": {"300 K": [-674, -476, -280, -103], "600 K": [-753, -555, -357, -167], "900 K": [-795, -596, -398, -203]}, "c": {"300 K": [-676, -478, -281, -101], "600 K": [-752, -553, -355, -164], "900 K": [-791, -592, -394, -198]}}, "conductivity_over_relaxation_time_1e18_per_ohm_m_s": {"300 K": [0.008, 0.08, 0.81, 8.8], "600 K": [0.0085, 0.085, 0.85, 8.7], "900 K": [0.0082, 0.082, 0.82, 8.1]}, "conductivity_over_relaxation_time_by_axis_1e18_per_ohm_m_s": {"a": {"300 K": [0.006, 0.06, 0.61, 6.6], "600 K": [0.0064, 0.064, 0.64, 6.5], "900 K": [0.0062, 0.062, 0.62, 6.1]}, "c": {"300 K": [0.012, 0.12, 1.2, 13], "600 K": [0.013, 0.13, 1.3, 13], "900 K": [0.012, 0.12, 1.2, 12]}}, "fermi_level_above_the_conduction_band_bottom_eV": {"300 K": [-0.14, -0.08, -0.02, 0.09], "600 K": [-0.33, -0.21, -0.08, 0.07], "900 K": [-0.54, -0.36, -0.17, 0.03]}, "conductivity_mass_in_electron_masses": {"300 K": [3.5, 3.5, 3.5, 3.2], "600 K": [3.3, 3.3, 3.3, 3.3], "900 K": [3.4, 3.4, 3.4, 3.5]}, "seebeck_mass_in_electron_masses": {"300 K": [4.1, 4.1, 4.0, 3.7], "600 K": [3.7, 3.7, 3.7, 3.5], "900 K": [3.4, 3.4, 3.4, 3.2]}, "highest_power_factor_over_relaxation_time_1e10_W_per_m_K2_s": {"300 K": 9.6, "600 K": 24, "900 K": 33}, "doping_at_that_power_factor_per_cm3": {"300 K": 6e+20, "600 K": 1e+21, "900 K": 1e+21}, "seebeck_coefficient_at_that_power_factor_microvolt_per_K": {"300 K": -139, "600 K": -165, "900 K": -201}, "gap_of_these_bands_eV": 3.01}, "ground_state": {"method": "r²SCAN", "program": "dft", "energy_above_hull_meV_per_atom": 61, "magnetic_order": "none"}, "notes_on_the_results": {"notes": ["The bands have a gap of 3.01 eV, against a gap of 3.01 eV without spin–orbit coupling.", "Within 0.3 eV of their bottom, the conduction bands have minima at Γ (one valley).", "The highest power factor is sought among the dopings of 10¹⁷ to 10²¹ per cm³ that give the coefficient the carriers' own sign, and leave the Fermi level within 0.5 eV of the gap. At 600 and 900 K it is still rising at one of those limits.", "The remaining notes are on the crystal's structure and ground state.", "The crystal lies 61 meV per atom above another structure of this formula, a measured one (COD 2106117) in space group Cmcm."]}, "run_times": {"this_property": ["r²SCAN+SOC single point with band energies, 2 runs (12 atoms, 4×4×4 k-mesh): 10 s (bands at 36 k-points) and 12 s (bands at 48 k-points) on 16 vCPUs (Intel Xeon).", "BoltzTraP2, band interpolation and Boltzmann transport (12 atoms, 14 bands, 60 irreducible k-points): 5 s on 4 vCPUs (AMD EPYC).", "BoltzTraP2, band interpolation and search for valleys (12 atoms, 14 bands, 60 irreducible k-points): 2 s on 4 vCPUs (AMD EPYC).", "Together these used 6.3 vCPU-minutes."]}}